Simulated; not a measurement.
{"material": "amorphous GeSe₂", "nominal_atomic_percent": {"Ge": 33.33, "Se": 66.67}, "how_its_cells_were_made": "A learned potential (a NEP) cooled 6 melts of about 99 atoms (starting temperature 1200 K) at 0.7 K/ps, under 0.3 GPa, and another, PET-MAD, annealed them. VASP, in r²SCAN+rVV10 without spin, then relaxed each glass's atoms and volume at 0 K. The melts were cooled under a load, which was chosen to bring six trial glasses near their measured densities. So fast a quench leaves more disorder than a real glass has, and the composition may really crystallise or unmix.", "cell": "Number 3 of 6. One cell's values scatter about the glass's.", "atoms_in_the_cell": {"Ge": 33, "Se": 66}, "structure": {"method": "A learned potential's quench, last relaxed in r²SCAN+rVV10 by our DFT code.", "cubic_cell_side_angstrom": 14.454, "positions_angstrom": {"Ge": [[1.81, 5.25, 9.95], [9.69, 4.25, 7.84], [14.1, 11.9, 12.77], [5.44, 9.16, 3.59], [14.04, 8.44, 6.05], [11.38, 2.82, 5.63], [1.69, 6.09, 13.6], [12.97, 0.85, 13.36], [12.84, 6.65, 9.17], [8.27, 3.36, 11.09], [13.43, 10.12, 7.76], [8.99, 7.98, 13.96], [5.16, 3.69, 4.92], [3.56, 9.11, 0.46], [6.26, 10.31, 6.75], [2.53, 1.58, 8.89], [7.74, 11.23, 12.57], [11.48, 10.45, 4.77], [2.69, 10.29, 5.92], [14.1, 0.13, 10.11], [5.48, 12.87, 0.31], [7.8, 12.29, 9.17], [8.9, 8.69, 2.94], [5.42, 1.07, 2.7], [12.77, 1.91, 2.4], [10.69, 13.13, 11.53], [11.43, 14.07, 3.73], [3.91, 3.99, 1.41], [4.45, 4.24, 7.86], [1.02, 13.11, 7.32], [0.18, 9.21, 14.04], [5.97, 1.87, 13.78], [9.48, 6.07, 10.93]], "Se": [[11.91, 3.36, 7.9], [1.01, 3.43, 8.57], [12.86, 1.81, 11.17], [8.07, 6.0, 0.46], [7.27, 5.48, 11.62], [10.59, 7.71, 12.19], [1.49, 9.48, 1.54], [13.63, 0.14, 7.81], [10.27, 9.22, 1.07], [8.11, 2.77, 8.81], [3.97, 6.02, 9.28], [3.7, 10.72, 3.82], [10.52, 4.01, 11.48], [1.91, 5.26, 1.36], [12.94, 12.46, 10.7], [4.14, 10.76, 7.76], [3.04, 3.77, 5.98], [6.71, 13.57, 7.48], [7.38, 1.38, 11.95], [6.27, 12.22, 10.98], [13.01, 3.59, 4.06], [1.91, 8.07, 6.04], [13.73, 14.32, 3.16], [11.88, 11.67, 6.75], [1.62, 4.25, 12.12], [3.37, 7.68, 12.97], [4.88, 7.7, 1.81], [4.17, 11.16, 13.75], [7.02, 9.03, 13.13], [10.85, 14.26, 13.65], [9.96, 10.91, 11.83], [4.73, 2.31, 9.28], [13.03, 6.44, 6.65], [13.48, 2.73, 0.29], [10.51, 1.21, 2.21], [12.75, 10.66, 14.24], [6.12, 1.51, 4.89], [0.89, 11.26, 8.81], [7.13, 12.22, 5.59], [0.71, 7.28, 9.8], [9.6, 13.87, 9.57], [12.25, 9.07, 9.47], [9.51, 6.51, 8.58], [5.17, 13.19, 2.63], [3.24, 1.91, 2.26], [8.66, 6.35, 2.74], [13.34, 9.29, 3.9], [6.06, 8.18, 5.65], [10.86, 0.49, 5.85], [9.39, 4.11, 5.49], [1.92, 0.22, 10.76], [2.83, 0.12, 7.04], [4.38, 0.13, 13.53], [9.76, 8.85, 5.14], [7.98, 10.03, 8.42], [7.21, 1.76, 1.32], [0.41, 13.91, 13.74], [7.25, 10.41, 2.74], [13.95, 7.0, 13.65], [1.21, 10.27, 12.15], [5.56, 4.86, 2.91], [6.36, 4.85, 6.61], [10.52, 11.98, 3.19], [7.83, 12.7, 14.42], [4.87, 3.96, 13.68], [1.03, 11.94, 5.27]]}}, "density": {"method": "The volume that VASP's r²SCAN+rVV10 gave after the learned potential's quench.", "known_error": "It was about 4% under the measured density in 32 chalcogenide glasses and films.", "g_per_cm3": 4.18}, "thermal_conductivity": {"method": "Calculated by the harmonic theory of Allen and Feldman, in r²SCAN+rVV10 without spin, by our plane-wave PAW DFT code. That relaxed the cell's atoms again at its volume, to 0.003 eV/Å, and found its force constants by perturbation theory, at 300 eV and Γ. They were interpolated to 4×4×4 wavevectors, with the long-ranged forces of the Born charges. A mode's diffusivity sums its couplings to the others by the heat flux, and we gave that sum's delta function a Gaussian's standard deviation of 0.42 meV, which is four spacings of the lower half of the modes. The modes have Bose–Einstein statistics, and the structure is frozen at every temperature. Anharmonicity, the long free paths of sound waves, any electrons' heat and a film's interfaces are left out.", "known_error": "It usually reads low, and it failed its check on changes. For about 35 chalcogenide glasses and films at room temperature, it gave a median of about 0.75 of the measured value, and 0.6 to 1.15 for eight in ten. Most bulk selenides read about 0.7, as did Ge₂Sb₂Te₅, the best-measured film, while one laboratory's films and two Te-rich glasses mostly read high. It followed the changes among bulk Ge–Ga–Se glasses, but among like tellurides it did worse than assuming none. Other temperatures are unchecked, and many such glasses soften or crystallise below 600 K.", "at_300_k_w_per_m_k": 0.16, "along_x_y_and_z_at_300_k_w_per_m_k": [0.137, 0.156, 0.187], "by_temperature_w_per_m_k": {"100 K": 0.136, "150 K": 0.149, "200 K": 0.155, "250 K": 0.158, "300 K": 0.16, "400 K": 0.162, "500 K": 0.163, "600 K": 0.163}}, "dielectric_response": {"method": "Perturbation theory in r²SCAN+rVV10 by our DFT code, on one shifted k-point, with the ions' part from the harmonic modes at Γ. One soft mode can dominate that part in a cell.", "known_error": "These weren't checked against measurements, and defect levels in a quenched cell's gap can inflate them. In 99 chalcogenide cells the electronic constant was a median 6% above that of a method in VASP, and the static one 9%.", "electronic_dielectric_constant": 6.14, "static_dielectric_constant": 8.19, "mean_born_charges_e": {"Ge": 2.37, "Se": -1.18}}, "run_times": ["r²SCAN+rVV10 relaxation, perturbation theory with a field and Allen–Feldman sums in our DFT code (99 atoms): 892 s on 16 vCPUs (AMD EPYC)."]}